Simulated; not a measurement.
{"formula": "C16H16BrF3O2", "space_group": "P2_1", "property": "relaxed structure and formation energy", "method": {"name": "r²SCAN+rVV10", "program": "dft", "known_error": "On molecular and organic crystals with hydrogen in our tests, none with a Hubbard U, it put 14 formation energies 0.1 eV per atom below their measured enthalpies, and made volumes 5% too small, on average. Its competing phases and elements may have used any of our builds. Put on one zero, their energies agreed within 0.13 meV per atom in nine of ten, but about one magnetic run in fifty ended in another state."}, "notes": ["The hull is built from a list of measured and predicted phases of these elements, in the same method. Most of those were relaxed by a learned potential and then loosely by DFT, which in a few left the potential's cell as it was.", "The formation energy leaves out zero-point energy, which matters with so much hydrogen.", "The cohesive energy is relative to free atoms, and not to free molecules.", "An organic compound can lie far above the hull and still keep, since its bonds change only over high barriers.", "The groups are judged by their atoms' distances, and leave out bonds to metals.", "A label such as C1 counts that element's sites, in the structure's order.", "The formation energy is relative to graphite, H₂ molecules, O₂ molecules, solid Br₂ and F₂ molecules.", "Our list of phases has no other structure of this formula, so none was compared.", "In a crystal of molecules, the gap in r²SCAN+rVV10 was typically 35 to 45% narrower than by G₀W₀ in our tests."], "values": {"formation_energy_eV_per_atom": -0.341, "energy_above_hull_meV_per_atom": 193, "cohesive_energy_eV_per_atom": 4.83, "band_gap_eV": 3.31, "gap_is_direct": true, "least_direct_gap_eV": 3.31, "density_g_per_cm3": 1.75, "volume_Å3_per_atom": 9.43, "magnetic_order": "none", "covalent_groups_of_non_metals_per_formula_unit": {"C16H16BrF3O2": 1}, "dimensions_of_bonding": 0, "is_polar": true, "nearest_neighbours_Å": {"C–H": 1.08, "C–O": 1.2, "C–C": 1.34, "C–F": 1.34, "C–Br": 1.9}, "neighbours": {"C1": "3 C (2 at 1.40 and 1 at 1.46 Å)", "C2, C3, C5, C8 and C9": "1 H at 1.08 Å and 2 C at 1.34 to 1.49 Å (C–C–C 119 to 121°)", "C4": "2 C at 1.34 and 1.46 Å and 1 O at 1.39 Å", "C6": "2 O at 1.20 and 1.37 Å (118° apart) and 1 C at 1.51 Å", "C7": "2 C at 1.39 Å (121° apart) and 1 Br at 1.90 Å", "C10 and C12": "1 H at 1.09 to 1.10 Å and 3 C at 1.49 to 1.54 Å", "C11, C13 and C15": "2 H at 1.09 to 1.10 Å (106 to 107° apart) and 2 C at 1.52 to 1.53 Å (C–C–C 113 to 114°)", "C14": "3 F (1 at 1.34, 1 at 1.35 and 1 at 1.36 Å) and 1 C at 1.52 Å", "C16": "3 H at 1.09 Å and 1 C at 1.52 Å", "H1, H2, H3, H4, H5, H6, H7, H8, H9, H10, H11, H12, H13, H14, H15 and H16": "1 C at 1.08 to 1.10 Å", "O1": "2 C at 1.37 and 1.39 Å (121° apart)", "O2": "1 C at 1.20 Å", "Br": "1 C at 1.90 Å", "F1, F2 and F3": "1 C at 1.34 to 1.36 Å"}, "lowest_mixture_of_other_formulas": [{"formula": "C", "share_of_atoms": 0.368}, {"formula": "CH4", "space_group": "I-43m", "share_of_atoms": 0.263, "formation_energy_eV_per_atom": -0.258, "structure_is_from": "the Materials Project"}, {"formula": "(H3O)(HF)3F", "space_group": "P-1", "share_of_atoms": 0.145, "formation_energy_eV_per_atom": -1.541, "structure_is_from": "the Materials Project"}, {"formula": "(H3O)Br", "space_group": "R3m", "share_of_atoms": 0.132, "formation_energy_eV_per_atom": -0.827, "structure_is_from": "the Materials Project"}, {"formula": "(H3O)(HF)F", "space_group": "P2_1/c", "share_of_atoms": 0.092, "formation_energy_eV_per_atom": -1.46, "structure_is_from": "the Materials Project"}], "energy_above_that_mixture_meV_per_atom": 193}, "structure": {"cell": {"a": 11.159, "b": 5.325, "c": 12.267, "beta": 100.58}, "sites": [["C", "2a", 0.0032, 0, 0.2893], ["C", "2a", 0.0055, 0.7203, 0.6501], ["C", "2a", 0.0781, 0.2724, 0.4452], ["C", "2a", 0.0879, 0.443, 0.8094], ["C", "2a", 0.1002, 0.8361, 0.3261], ["C", "2a", 0.1167, 0.1746, 0.9685], ["C", "2a", 0.1725, 0.1044, 0.4805], ["C", "2a", 0.1851, 0.887, 0.4216], ["C", "2a", 0.1897, 0.573, 0.8458], ["C", "2a", 0.1973, 0.377, 0.0286], ["C", "2a", 0.2653, 0.2855, 0.1409], ["C", "2a", 0.2734, 0.4987, 0.9503], ["C", "2a", 0.3423, 0.4899, 0.2075], ["C", "2a", 0.3734, 0.3282, 0.9237], ["C", "2a", 0.3803, 0.422, 0.3299], ["C", "2a", 0.4586, 0.1866, 0.3508], ["H", "2a", 0.0701, 0.4423, 0.4916], ["H", "2a", 0.0777, 0.8548, 0.6771], ["H", "2a", 0.109, 0.6658, 0.2801], ["H", "2a", 0.1338, 0.5263, 0.0425], ["H", "2a", 0.1967, 0.2184, 0.1874], ["H", "2a", 0.2119, 0.735, 0.8005], ["H", "2a", 0.2594, 0.7583, 0.4498], ["H", "2a", 0.2901, 0.6658, 0.2003], ["H", "2a", 0.298, 0.3966, 0.3657], ["H", "2a", 0.3214, 0.1221, 0.13], ["H", "2a", 0.3195, 0.6645, 0.9904], ["H", "2a", 0.424, 0.5273, 0.1727], ["H", "2a", 0.4104, 0.0211, 0.3125], ["H", "2a", 0.4302, 0.5805, 0.3735], ["H", "2a", 0.4577, 0.7069, 0.6826], ["H", "2a", 0.4844, 0.1487, 0.4396], ["O", "2a", 0.0616, 0.224, 0.8617], ["O", "2a", 0.0954, 0.9758, 0.0074], ["Br", "2a", 0.2856, 0.1806, 0.6116], ["F", "2a", 0.3297, 0.0979, 0.8898], ["F", "2a", 0.4258, 0.4214, 0.8419], ["F", "2a", 0.4636, 0.2904, 0.0112]], "relaxed_in": "r²SCAN+rVV10", "before_relaxation": {"source": "a measured one from the Crystallography Open Database", "space_group": "P2_1", "cell": {"a": 11.462, "b": 5.423, "c": 12.416, "beta": 101.31}, "sites": [["C", "2a", 0.001, 0, 0.2887], ["C", "2a", 0.0068, 0.7163, 0.6518], ["C", "2a", 0.0758, 0.2667, 0.4424], ["C", "2a", 0.0901, 0.4437, 0.811], ["C", "2a", 0.0958, 0.8411, 0.3251], ["C", "2a", 0.1161, 0.1835, 0.9695], ["C", "2a", 0.167, 0.1039, 0.4777], ["C", "2a", 0.1788, 0.8926, 0.4191], ["C", "2a", 0.1895, 0.5677, 0.8463], ["C", "2a", 0.1972, 0.381, 0.0286], ["C", "2a", 0.2618, 0.2922, 0.1411], ["C", "2a", 0.2736, 0.493, 0.9512], ["C", "2a", 0.3388, 0.4922, 0.2078], ["C", "2a", 0.3672, 0.321, 0.926], ["C", "2a", 0.3799, 0.4248, 0.3284], ["C", "2a", 0.4591, 0.1955, 0.3461], ["H", "2a", 0.0695, 0.4134, 0.4827], ["H", "2a", 0.0695, 0.8297, 0.6765], ["H", "2a", 0.1036, 0.6952, 0.2848], ["H", "2a", 0.1435, 0.5169, 0.0434], ["H", "2a", 0.2022, 0.2339, 0.1833], ["H", "2a", 0.2084, 0.7053, 0.8056], ["H", "2a", 0.2435, 0.7833, 0.4431], ["H", "2a", 0.2928, 0.6476, 0.2028], ["H", "2a", 0.3091, 0.396, 0.3614], ["H", "2a", 0.313, 0.1503, 0.1312], ["H", "2a", 0.3136, 0.6445, 0.9866], ["H", "2a", 0.4096, 0.522, 0.175], ["H", "2a", 0.4128, 0.0509, 0.3157], ["H", "2a", 0.4242, 0.5658, 0.3673], ["H", "2a", 0.4736, 0.7175, 0.6909], ["H", "2a", 0.4889, 0.1712, 0.425], ["O", "2a", 0.0618, 0.2294, 0.8633], ["O", "2a", 0.0942, 0.9905, 0.0084], ["Br", "2a", 0.2793, 0.1777, 0.6084], ["F", "2a", 0.3241, 0.095, 0.8945], ["F", "2a", 0.4185, 0.4063, 0.8452], ["F", "2a", 0.4564, 0.2837, 0.0129]]}}, "measured": ["Measured at 93 K: a = 11.462 Å, b = 5.423 Å, c = 12.416 Å and β = 101.31° (Journal of Organic Chemistry, 2013; COD 4028603). The relaxed volume is 5.3% smaller. In the measured cell, the relaxed fractional coordinates put every atom but H within 0.14 Å of its measured place, and every H within 0.24 Å. A measured place of H is often rough, above all where it was found with X-rays, which hardly see H and put it too near the atom that it is bonded to."], "notes_on_the_results": {"notes": ["DFT reaches this structure both by itself and after a learned potential has taken the relaxation's first steps. No distortion of lower symmetry was looked for, except any that an order of spins or orbitals brings, so the crystal may be unstable against one.", "Its volume ends 5% smaller than in the measured structure from which it began. The calculation leaves out thermal and zero-point expansion.", "The strongest bonds, judged by their lengths, form separate C₁₆H₁₆O₂BrF₃ groups, and the shortest contact between those is H–H at 2.26 Å. Between atoms other than H it is F–F at 2.80 Å.", "No moments survive from a start with parallel spins.", "The band gap is direct, at the zone-boundary point k = (0.5, 0, −0.5). The conduction bands are as low at the zone-boundary point k = (0, 0.5, 0.5), to within 0.01 eV. Here k is in the reciprocal axes of the conventional cell."]}, "run_times": {"relaxation_and_ground_state": ["The learned potential PET-MAD, first guess at the structure, which DFT may not use (76 atoms): 29 s on 4 vCPUs (Intel Xeon).", "r²SCAN+rVV10 single point, 2 runs (76 atoms, 12 k-points, spin-polarised): 22 to 35 s each on 16 vCPUs.", "r²SCAN+rVV10 relaxation, 4 runs (76 atoms): from 27 s (12 k-points, 7 steps) to 73 s (60 k-points, 2 steps) on 16 vCPUs, summing to 3.2 min.", "r²SCAN+rVV10 single point with band energies, 2 runs (76 atoms, 16 k-points): 32 s (bands at 29 k-points) and 37 s (bands at 48 k-points) on 16 vCPUs (AMD EPYC).", "Together these used 87 vCPU-minutes."]}}